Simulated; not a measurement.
{"fragment": "Si", "formula": "Si", "face": "CoSi(100)", "about": "Part of a network of reactions for the thermal atomic layer deposition of CoSi on itself. The slab was cut from the crystal at rev-vdW-DF2's lattice (a = 4.419 Å), and is 7.5 Å thick, with its lowest 50% of atoms held and Co and Si outermost. In rev-vdW-DF2 it had the lowest surface energy, by only 1 to 3%, of 29 endings of 6 low-index faces that aren't polar, each in its smallest cell, at chemical potentials midway between those of the film's equilibria with its two neighbouring solids. In rev-vdW-DF2's tests of this slab with Cl, CO and an adatom, a finer k-mesh than the energies' moved an energy of adsorption by up to 0.008 eV (0.5%), a wider cell (where the site was the same) by 0.005 eV (0.3%), and more held layers by 0.01 eV (0.7%), where the percentages are of those energies' mean size. The clean slab has no moment in rev-vdW-DF2, but r²SCAN+rVV10 has a magnetic state that is 20 meV an atom lower, which isn't used.", "method": "Plane-wave PAW DFT. rev-vdW-DF2 made the structures and vibrations, from starts that learned potentials proposed, and r²SCAN+rVV10, optB88-vdW and RPBE are single points on those structures. optB88-vdW is close kin to rev-vdW-DF2, so their agreement shows little, and RPBE has no dispersion, so it binds large fragments too weakly. A star marks what is adsorbed. Each fragment is alone in its cell on a clean face, where a film that grows is crowded and rough. Energies are electronic, with no zero-point energy unless they say so. The slab is Co48Si48, with its lowest 48 atoms held, in a cell of 1.17 nm² by 22.5 Å, with a dipole correction. Its k-mesh is 2×2 shifted for structures and 3×3 for energies, which are extrapolated from a Gaussian smearing of 0.2 eV. Each energy had a search for lower electronic states. rev-vdW-DF2's also tested for a magnet, and the other methods have spin only where it found one. Free molecules and solids were relaxed in rev-vdW-DF2 too, in cells and meshes of their own, and each method has one cutoff for them and the slab. Atoms count as bonded within 1.22 times the sum of their covalent radii plus 0.1 Å, and hollows of different stacking aren't told apart. Wavenumbers are with the slab held still, so by the reduced mass the stretch of a bond to one of its atoms is too low, by up to about half where that atom is much the lighter.", "search": "The learned potential PET-MAD relaxed 32 starts, which were made by docking it at random sites. Another learned potential relaxed 48 more starts. DFT relaxed 2 of the proposed structures.", "known_errors": ["Against 9 binding energies of H, O and small molecules on Ru, Rh and Ir, derived from measurements, the mean absolute error was 0.33 eV (29% of the mean size) in rev-vdW-DF2, 0.49 (43%) in r²SCAN+rVV10, 0.33 (29%) in optB88-vdW and 0.29 (25%) in RPBE. In rev-vdW-DF2, all of them were too strong. RPBE's error is mostly that of NH₃ and two alkanes, which it binds too weakly or not at all. In rev-vdW-DF2, 7 differences between them of over 0.2 eV (0.61 on average) were 25% off, and 100% had the right sign. So rev-vdW-DF2 missed our pass mark (0.2 eV and 25%, with differences under 50% off and 85% right in sign). Trends between faces are barely tested. No measured case had a halogen, a precursor or a large ligand, or was on Mo or a compound.", "No measured case had B, Si, P, a bare cluster or a C–C scission, and the error in an energy of formation grows with each atom.", "A random 75 early fragments were searched again, about three times as hard and from another seed. In rev-vdW-DF2 that found a state over 0.1 eV lower (3% of a mean formation energy) in 6 of them, by at most 0.8 eV. The larger ones among them had had about 50 to 65 starts on PET-MAD, where later ones have 112."], "formation_energy_eV": {"reaction": "SiH4(g) → Si* + 2 H2(g)", "rev-vdW-DF2": -0.31, "r²SCAN+rVV10": -0.26, "optB88-vdW": -0.15, "RPBE": -0.05, "range": "0.26 eV, 135% of their mean size (0.16 eV without RPBE)", "signs": "agree"}, "in_rev-vdW-DF2": {"bonded": "Si to 3 Co and 2 Si", "bonds_to_the_slab_Å": {"Si1–Si(s)": [2.38, 2.45], "Si1–Co(s)": [2.39, 2.56, 2.83]}, "bader_charge_e": 0.14, "work_function_eV": {"clean": 4.79, "with_it": 4.87}, "d_band_centre_of_the_bonded_atoms_when_clean_eV": -1.15, "largest_move_of_a_slab_atom_Å": 0.26, "wavenumbers_cm-1": "105 219 292", "poses_and_their_eV_above_it_on_the_structures_mesh": [["Si to 3 Co and 2 Si", 0.0], ["Si to 3 Co and 2 Si", 0.09]], "structure_Å": "Si1 0.00 0.00 1.24; Co(s) 0.52 -1.33 -0.88; Si(s) -0.58 0.97 -0.86; Si(s) 2.14 0.22 0.06; Co(s) -1.92 -0.68 -0.01; Co(s) 1.02 2.34 0.00"}, "run_times": ["a search for a fragment's poses with the learned potential PET-MAD (97 atoms): 99 s on 16 vCPUs (AMD EPYC).", "relaxations with a learned potential, and not DFT (97 atoms): 6 s on one shared H100.", "rev-vdW-DF2 relaxation of a slab, 3 runs (96 to 97 atoms): 26 to 102 s each on 16 vCPUs (AMD EPYC).", "rev-vdW-DF2 single point on a slab, with a search for lower electronic states, 3 runs (96 to 97 atoms): 20 to 562 s each on 16 vCPUs (AMD EPYC).", "r²SCAN+rVV10 single point on a slab, with a search for lower electronic states, 2 runs (96 to 97 atoms): 140 to 237 s each on 16 vCPUs (AMD EPYC).", "optB88-vdW single point on a slab, with a search for lower electronic states, 2 runs (96 to 97 atoms): 38 to 58 s each on 16 vCPUs (AMD EPYC).", "RPBE single point on a slab, with a search for lower electronic states, 2 runs (96 to 97 atoms): 33 to 56 s each on 16 vCPUs (AMD EPYC).", "rev-vdW-DF2 force constants of an adsorbate by finite differences in the DFT code (97 atoms): 119 s on 16 vCPUs (AMD EPYC)."]}